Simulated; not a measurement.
{"formula": "HfO2", "space_group": "Pca2_1", "property": "point defect", "of": {"defect": "As on Hf's site"}, "method": {"name": "HSE06 supercell at one k-point, with the atoms relaxed from where r²SCAN left them after a search in PBEsol, and corrected for its size, with r²SCAN's changes of energy in a larger supercell of 192 atoms", "program": "VASP 6.6.1, with our DFT code for the band gap and the permittivities, and pydefect 0.10.1 for the correction", "known_error": "Twenty donors' levels were 0.13 eV from measured ones on average, but the eight deeper than 0.1 eV were 0.3 off and the worst 1.2; those tests had no larger supercell and no relaxation in the hybrid. This method failed a later check on impurities of many sorts, though it would have passed without the cases in Ge. It missed 11 of 52 measured levels, and we allowed at most a fifth. With each missed one put at a band edge, it was off by 17% of the gap on average, and a guess of mid-gap by 24%. That leaves out 54 more, which it hadn't settled or hadn't been run for. Of the 33 in hosts other than Ge it missed 2, and was off by 9%, against that guess's 24%."}, "notes": ["Charges from +1 to −1 were calculated, in a supercell of 96 atoms whose images lie 10.5 Å apart. There, at one mean-value k-point, away from Γ, VASP relaxed 21 defect structures with PBEsol, and then, with r²SCAN, the best at each charge that the defect held. A relaxation stops, often at its first step in the second functional, once it is predicted to gain under 4 meV more in the first or 8 meV in the second, and that gain is counted. One that runs out of steps may have up to 50 meV left. The size correction (after Kumagai and Oba) uses a static permittivity of 19 to 24 by axis.", "Only the nearest neighbours are listed, so longer bonds may be left out.", "The remaining notes are on the crystal's structure and ground state.", "The gap in r²SCAN is typically 20 to 30% too narrow, by our tests."], "caution": "Some of these results are doubtful; see the notes after them.", "structure": {"cell": {"a": 5.247, "b": 5.031, "c": 5.06}, "sites": [["Hf", "4a", 0.0325, 0.233, 0], ["O", "4a", 0.133, 0.43, 0.3602], ["O", "4a", 0.2321, 0.9611, 0.7499]], "relaxed_in": "r²SCAN", "starting_structure": "a calculated one from the Materials Project"}, "values": {"host_band_gap_eV": 6.08, "stable_charges": [1, -1], "transition_levels": [{"charges": "+1/-1", "above_valence_band_eV": 2.47, "below_conduction_band_eV": 3.62}]}, "ground_state": {"method": "r²SCAN", "program": "our DFT code", "energy_above_hull_meV_per_atom": 20, "magnetic_order": "none"}, "notes_on_the_results": {"notes": ["VASP then relaxed the perfect cell and four of the defect's structures in HSE06, on the same lattice. The perfect cell's atoms moved by up to 0.01 Å, which gained 0.02 eV, and the defect's structures were given the same moves beforehand. The valence-band top is the perfect cell's highest level, moved by r²SCAN's step from its k-point to the true top, and the gap of 6.1 eV is HSE06's by our DFT code. These values leave out spin–orbit coupling, which narrows the ground state's gap by 0.05 eV.", "With r²SCAN, VASP also relaxed the states that are stable or nearly so in a larger supercell, of 192 atoms whose images lie 14.3 Å apart, and corrected them likewise. That changed their energies by +0.06 eV at +1, 0.00 eV at 0 and −0.02 eV at −1. HSE06 wasn't run in that cell, and its energies at those charges are given the same changes.", "As the Fermi level rises through the gap, the defect's charge goes from +1 to −1. (+1/−1) lies 2.47 eV above the valence-band top and 3.62 eV below the conduction-band bottom. It takes more than one electron at once (negative U), and there the charge 0 lies 0.49 eV higher.", "Counting from the valence-band top, the study from r²SCAN's energies, in the same gap, has (+1/−1) at 2.39 eV.", "At a charge of +1, it has 6 O at 1.80 to 2.03 Å, where Hf had 7 O at 2.03 to 2.25 Å (of which 1 O is now 3.01 Å away), and lies 0.3 Å off the site. At a charge of −1, it has 3 O at 1.84 to 1.90 Å, where Hf had 7 O at 2.03 to 2.25 Å (of which 4 O are now 2.48 to 2.79 Å away), and lies 0.4 Å off the site.", "The defect's own relaxation in HSE06 gained 0.03 eV at +1, 0.01 eV at 0 and 0.03 eV at −1.", "The following capture's numbers are only for information, and aren't settled, since one of its two states isn't counted as stable. At a charge of +1 the defect can capture an electron from the conduction-band bottom, which frees 3.13 eV. The atoms then move, by 5.9 amu^½ Å in mass-weighted distance, and give 2.24 eV to phonons, so the emission peaks at 0.89 eV. Of that relaxation, 0.30 eV is the correction for the cell's size, mostly for the ions' polarisation beyond it. The motion and its forces are only those within the cell. By the forces that set off that motion, the phonons' mean energy is 57 meV, and so the Huang–Rhys factor is 39. That makes the band 0.84 eV wide at half its height in the cold, and 0.94 eV at 300 K. The two states' parabolas cross 0.09 eV up, which is the classical barrier to capture without light. Any error in HSE06's gap passes into these energies. This capture is at the level (+1/0), 2.95 eV above the valence-band top and 3.13 eV below the conduction-band bottom. That isn't among the levels above, since the state at a charge of 0 misses being stable by 0.49 eV where it comes nearest. In that state, with one unpaired electron and 64% of the atoms' spin on one As and two O, it has 5 O at 1.79 to 2.25 Å, where Hf had 7 O at 2.03 to 2.25 Å (of which 2 O are now 2.62 to 2.83 Å away), and lies 0.4 Å off the site.", "HSE06 often makes so wide a gap too narrow, by a few tenths of an eV or, in the widest, by over 2 eV, so levels may lie further from one edge or both than is given, and one just inside the true gap may be missed.", "The functionals r²SCAN, HSE06 and DD-RSH-CAM agree that this defect can turn positive (a donor level) or negative (an acceptor level), and that it is stable at a charge of +1 and −1. A level counts here however deep it is, and needn't dope the crystal. The one level that can be compared is (+1/−1): r²SCAN, HSE06 and DD-RSH-CAM put it 39%, 41% and 45% of the way up their gaps, and differ by 6% of the gap. These results aren't independent: each hybrid starts from r²SCAN's structures and spins and tries no other charge, and r²SCAN takes HSE06's band edges.", "Across a series of dopants on Hf's site in this crystal, r²SCAN, HSE06 and DD-RSH-CAM mostly agree on the trend of the levels that all three give as values. Among 10 dopants, 29 pairs of those levels have the same charges and lie at least 5% of the gap apart in some functional, and all three put 26 of these pairs in the same order. That leaves out any level that one of them doesn't settle, on which they may agree less. On whether a dopant can turn positive, negative, both or neither anywhere in the gap, they agree for 10 of the 10 whose stable charges all three give.", "The remaining notes are on the crystal's structure and ground state.", "The crystal lies 20 meV per atom above another structure of this formula, a measured one (COD 1528988) in space group P2_1/c."]}, "run_times": {"this_property": ["Our DFT code, r²SCAN single point (12 atoms, 96 k-points): 13 s on 4 vCPUs (AMD EPYC).", "Our DFT code, HSE06 single point with band energies (12 atoms, 36 k-points, bands at 10 k-points): 60 s on 16 vCPUs (AMD EPYC).", "Our DFT code, r²SCAN single point with band energies (12 atoms, 128 k-points, bands at 4 k-points): 17 s on 4 vCPUs (AMD EPYC).", "Our DFT code, r²SCAN DFPT Γ-point phonons, permittivity and Born charges with their ground state (12 atoms, 96 k-points, further k-points of its own for the field's response): 32 s on 16 vCPUs (AMD EPYC).", "pydefect, finite-size charge corrections, 32 runs: 2 to 3 s each on 4 vCPUs, summing to 71 s.", "Its runs, timed or not, include those on the perfect crystal, and the semilocal search for the defect's structures."]}}